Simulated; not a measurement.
{"formula": "CaCu6Zn6", "space_group": "Immm", "property": "plasma frequency and Fermi velocity", "method": {"name": "r²SCAN", "program": "The DFT code and BoltzTraP2 26.3.1", "known_error": "In our tests on 28 metals, its plasma frequencies missed the measured ones by 13% in the median and were mostly too high, most of all in the magnets Fe and FeSn, at 1.7 and 2.6 times the measured."}, "notes": ["The sums over the Fermi surface are at 300 K, without spin–orbit coupling. The plasma frequency is Drude's, unscreened. All electrons are taken to have one mean free path λ, which isn't calculated. Correlations that make electrons heavier are left out."], "caution": "Some of these results are doubtful; see the notes after them.", "structure": {"cell": {"a": 4.881, "b": 8.558, "c": 8.711}, "sites": [["Ca", "2a", 0, 0, 0], ["Cu", "4h", 0, 0.2705, 0.5], ["Cu", "8k", 0.25, 0.25, 0.25], ["Zn", "4g", 0, 0.3481, 0], ["Zn", "4i", 0, 0, 0.3518], ["Zn", "4j", 0.5, 0, 0.2084]], "relaxed_in": "r²SCAN", "starting_structure": "a calculated one from the Alexandria database"}, "values": {"plasma_frequency_eV": 5.51, "rms_fermi_velocity_1e5_m_per_s": 7.39, "resistivity_times_mean_free_path_1e-16_ohm_m2": 12.9, "lowest_plasma_frequency_eV": 5.19, "highest_plasma_frequency_eV": 6.04, "resistivity_times_mean_free_path_along_best_axis_1e-16_ohm_m2": 11.3, "resistivity_times_mean_free_path_along_worst_axis_1e-16_ohm_m2": 14.0}, "ground_state": {"method": "r²SCAN", "program": "dft", "energy_above_hull_meV_per_atom": 12, "magnetic_order": "none"}, "notes_on_the_results": {"notes": ["The plasma frequency is 6.04 eV along b, 5.27 along c and 5.19 along a, with a root mean square of 5.51. On their own k-mesh, these sums have 0.30 states per eV and atom at the Fermi level.", "The resistivity times λ is 11.3 × 10⁻¹⁶ Ω m² along b, 13.9 along a and 14.0 along c, with a harmonic mean of 12.9.", "A check of the slopes at some points suggests that the interpolation makes the plasma frequency about 4% too low."]}, "run_times": {"this_property": ["r²SCAN single point with band energies, 28 runs (13 atoms, 256 k-points): from 12 s (bands at 72 k-points) to 89 s (bands at 938 k-points) on 16 vCPUs, summing to 15 min.", "BoltzTraP2, band interpolation and Boltzmann transport, 4 runs (13 atoms, 7 bands): from 11 s (463 irreducible k-points) to 21 s (1,408 irreducible k-points) on 4 vCPUs (AMD EPYC), summing to 58 s.", "BoltzTraP2, band interpolation and Boltzmann transport, 2 runs (13 atoms, 7 bands): 74 s (4,508 irreducible k-points) and 10 min (12,189 irreducible k-points) on 32 vCPUs (AMD EPYC).", "Together these used 10 vCPU-hours."]}}